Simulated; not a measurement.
{"material": "amorphous Ti₀.₈Nd₀.₂O₁.₉ on GaN", "family": "amorphous insulators on GaN and silicon carbide", "design": {"channel": "GaN", "host": "Ti", "guest": "Nd", "share": 0.2, "nitrogen": 0}, "what": "one periodic stack of amorphous Ti₀.₈Nd₀.₂O₁.₉ and GaN(0001), with two interfaces", "formula": "Ga120Nd8Ti32H18N120O85", "method": "Quenched from the melt with the learned potential PET-MAD, and partly relaxed in r²SCAN (our DFT code) with the channel's inner planes held. The barriers use this stack's line-up, HSE06 edges for the channel, and dielectric-dependent PBE0 edges for the vibrating glass. The channel is two mirrored halves, whose backs are capped with hydrogen and face each other across a gap.", "check_against_measurements": {"summary": "Barriers for holes were compared with 18 photoemission values from three groups, mostly of simple oxides on GaN. A change of insulator within one group's values was 0.63 eV off, against 1.03 eV for predicting no change, but among the metal oxides alone it was hardly better than predicting no change. Barriers for electrons failed the same check (1.6 eV off, no better than no change), and oxynitrides, the interface's own dipole and the other properties are unchecked.", "properties": {"barrier for holes": {"bar": "missed, with an error in a change of 0.63 eV, where 0.5 was allowed and predicting no change gives 1.03", "least_change_taken_as_resolved": "0.65 eV"}}, "failed": {"barrier for electrons": "an error in a change of 1.63 eV, against a bar of 0.50 and 1.60 for predicting no change"}}, "known_limit": "Against 12 measured cases on GaN and SiC, ten of this method's conduction edges were within about 0.8 eV, as often high as low. MgO's was about 3 eV too low, and that of an oxide of Al and Ti 1.5 eV too high. So a change in the barrier for electrons between insulators was no better than predicting none. Where our DFT code holds a lanthanide's 4f shell in the core, it uses pslibrary's PAW files with an added f projector. That projector was set by agreement with VASP, so a repeat in VASP isn't wholly independent.", "caveats": ["The learned potential treated Nd as La. DFT has Nd with its 4f shell in the core, so the edges leave out any 4f levels.", "By our own rule, a cell is partly crystallised if its cations' strongest Bragg peak is over half a perfect crystal's. Glassy ones have 0.15 to 0.4 of it, and some lie between.", "The hybrid's gaps of these glasses can miss those of real films by about 2 eV either way. Silica's is 9.9 eV against a measured 8.9 (Afanas'ev and Stesmans, 2000), and MgO's barriers on GaN are 2.3 eV for holes and 0.1 for electrons, against a measured 1.2 and 2.8 (Supardan and colleagues, 2019)."], "against_photoemission": "This very pair wasn't compared. In the check's TiO₂ on GaN, the insulator's conduction edge over the channel's valence edge is 0.53 eV above one group's measured value, and the barrier for holes is 0.34 eV above one group's measured value. This design may miss by another amount.", "quench_ps": 13.8, "partly_crystallised": false, "strongest_bragg_peak_of_the_cations": 0.285, "barriers_ev": {"electrons": 1.098, "holes": 0.518}, "r2scan_gap_at_one_k_point_ev": 2.396, "largest_force_left_ev_angstrom": 0.173, "structure_from_learned_potential": {"lattice_angstrom": [[9.567, 5.524, 0.0], [-9.567, 5.524, 0.0], [0.0, 0.0, 46.104]], "sites_fractional": [["Ga", 0.0006, 0.5017, 0.6098], ["Ga", 0.168, 0.8335, 0.6072], ["Ga", 0.0017, 0.0021, 0.6075], ["Ga", 0.1676, 0.3314, 0.6081], ["Ga", 0.3293, 0.6602, 0.6087], ["Ga", 0.3347, 0.1653, 0.6071], ["Ga", 0.4988, 0.4986, 0.6088], ["Ga", 0.6698, 0.8313, 0.6081], ["Ga", 0.4988, 0.9979, 0.6062], ["Ga", 0.6685, 0.3284, 0.6092], ["Ga", 0.8355, 0.6676, 0.6085], ["Ga", 0.8318, 0.1617, 0.6094], ["N", 0.167, 0.666, 0.5944], ["N", 0.3332, 0.9993, 0.5933], ["N", 0.1683, 0.1662, 0.5938], ["N", 0.333, 0.4977, 0.594], ["N", 0.4991, 0.8282, 0.5959], ["N", 0.5032, 0.3332, 0.5958], ["N", 0.6664, 0.663, 0.595], ["N", 0.8348, 0.9994, 0.594], ["N", 0.6682, 0.1641, 0.594], ["N", 0.8325, 0.4981, 0.5954], ["N", 0.0013, 0.835, 0.5944], ["N", 0.9988, 0.3322, 0.5964], ["Ga", 0.1666, 0.6663, 0.5522], ["Ga", 0.333, 0.9998, 0.5514], ["Ga", 0.1667, 0.1666, 0.5518], ["Ga", 0.3334, 0.4997, 0.5521], ["Ga", 0.4997, 0.832, 0.5525], ["Ga", 0.5009, 0.3337, 0.5526], ["Ga", 0.6667, 0.666, 0.5524], ["Ga", 0.8337, 0.0003, 0.552], ["Ga", 0.6675, 0.1669, 0.552], ["Ga", 0.8334, 0.4998, 0.5527], ["Ga", 0.0001, 0.8336, 0.5521], ["Ga", 0.9996, 0.3332, 0.553], ["N", 0.0, 0.5, 0.5384], ["N", 0.1667, 0.8333, 0.5384], ["N", 0.0, 0.0, 0.5384], ["N", 0.1667, 0.3333, 0.5384], ["N", 0.3333, 0.6667, 0.5384], ["N", 0.3333, 0.1667, 0.5384], ["N", 0.5, 0.5, 0.5384], ["N", 0.6667, 0.8333, 0.5384], ["N", 0.5, 0.0, 0.5384], ["N", 0.6667, 0.3333, 0.5384], ["N", 0.8333, 0.6667, 0.5384], ["N", 0.8333, 0.1667, 0.5384], ["Ga", 0.0, 0.5, 0.4959], ["Ga", 0.1667, 0.8333, 0.4959], ["Ga", 0.0, 0.0, 0.4959], ["Ga", 0.1667, 0.3333, 0.4959], ["Ga", 0.3333, 0.6667, 0.4959], ["Ga", 0.3333, 0.1667, 0.4959], ["Ga", 0.5, 0.5, 0.4959], ["Ga", 0.6667, 0.8333, 0.4959], ["Ga", 0.5, 0.0, 0.4959], ["Ga", 0.6667, 0.3333, 0.4959], ["Ga", 0.8333, 0.6667, 0.4959], ["Ga", 0.8333, 0.1667, 0.4959], ["N", 0.1667, 0.6667, 0.482], ["N", 0.3333, 1.0, 0.482], ["N", 0.1667, 0.1667, 0.482], ["N", 0.3333, 0.5, 0.482], ["N", 0.5, 0.8333, 0.482], ["N", 0.5, 0.3333, 0.482], ["N", 0.6667, 0.6667, 0.482], ["N", 0.8333, 1.0, 0.482], ["N", 0.6667, 0.1667, 0.482], ["N", 0.8333, 0.5, 0.482], ["N", 0.0, 0.8333, 0.482], ["N", 1.0, 0.3333, 0.482], ["Ga", 0.1667, 0.6667, 0.4396], ["Ga", 0.3333, 1.0, 0.4396], ["Ga", 0.1667, 0.1667, 0.4396], ["Ga", 0.3333, 0.5, 0.4396], ["Ga", 0.5, 0.8333, 0.4396], ["Ga", 0.5, 0.3333, 0.4396], ["Ga", 0.6667, 0.6667, 0.4396], ["Ga", 0.8333, 1.0, 0.4396], ["Ga", 0.6667, 0.1667, 0.4396], ["Ga", 0.8333, 0.5, 0.4396], ["Ga", 0.0, 0.8333, 0.4396], ["Ga", 1.0, 0.3333, 0.4396], ["N", 0.0, 0.5, 0.4257], ["N", 0.1667, 0.8333, 0.4257], ["N", 0.0, 0.0, 0.4257], ["N", 0.1667, 0.3333, 0.4257], ["N", 0.3333, 0.6667, 0.4257], ["N", 0.3333, 0.1667, 0.4257], ["N", 0.5, 0.5, 0.4257], ["N", 0.6667, 0.8333, 0.4257], ["N", 0.5, 0.0, 0.4257], ["N", 0.6667, 0.3333, 0.4257], ["N", 0.8333, 0.6667, 0.4257], ["N", 0.8333, 0.1667, 0.4257], ["Ga", 0.0, 0.5, 0.3832], ["Ga", 0.1667, 0.8333, 0.3832], ["Ga", 0.0, 0.0, 0.3832], ["Ga", 0.1667, 0.3333, 0.3832], ["Ga", 0.3333, 0.6667, 0.3832], ["Ga", 0.3333, 0.1667, 0.3832], ["Ga", 0.5, 0.5, 0.3832], ["Ga", 0.6667, 0.8333, 0.3832], ["Ga", 0.5, 0.0, 0.3832], ["Ga", 0.6667, 0.3333, 0.3832], ["Ga", 0.8333, 0.6667, 0.3832], ["Ga", 0.8333, 0.1667, 0.3832], ["N", 0.1667, 0.6667, 0.3694], ["N", 0.3333, 1.0, 0.3694], ["N", 0.1667, 0.1667, 0.3694], ["N", 0.3333, 0.5, 0.3694], ["N", 0.5, 0.8333, 0.3694], ["N", 0.5, 0.3333, 0.3694], ["N", 0.6667, 0.6667, 0.3694], ["N", 0.8333, 1.0, 0.3694], ["N", 0.6667, 0.1667, 0.3694], ["N", 0.8333, 0.5, 0.3694], ["N", 0.0, 0.8333, 0.3694], ["N", 1.0, 0.3333, 0.3694], ["H", 0.3333, 1.0, 0.3472], ["H", 0.1667, 0.1667, 0.3472], ["H", 0.3333, 0.5, 0.3472], ["H", 0.5, 0.8333, 0.3472], ["H", 0.6667, 0.6667, 0.3472], ["H", 0.6667, 0.1667, 0.3472], ["H", 0.8333, 0.5, 0.3472], ["H", 0.0, 0.8333, 0.3472], ["H", 1.0, 0.3333, 0.3472], ["Ga", 0.9987, 0.5006, 0.0009], ["Ga", 0.1666, 0.8347, 0.9988], ["Ga", 0.9983, 0.9992, 0.0019], ["Ga", 0.1649, 0.3321, 0.0006], ["Ga", 0.3332, 0.6612, 0.998], ["Ga", 0.3318, 0.1668, 0.0002], ["Ga", 0.5022, 0.4979, 0.0003], ["Ga", 0.6656, 0.8314, 0.0004], ["Ga", 0.4976, 0.9998, 0.9995], ["Ga", 0.6697, 0.3336, 1.0], ["Ga", 0.8362, 0.6687, 0.0014], ["Ga", 0.8287, 0.1653, 0.0006], ["N", 0.1692, 0.6678, 0.0126], ["N", 0.3318, 0.0001, 0.0136], ["N", 0.166, 0.1676, 0.0144], ["N", 0.3339, 0.497, 0.0137], ["N", 0.4965, 0.8308, 0.0125], ["N", 0.5009, 0.331, 0.0136], ["N", 0.6673, 0.6657, 0.014], ["N", 0.8308, 0.9992, 0.014], ["N", 0.6626, 0.165, 0.0146], ["N", 0.8336, 0.5005, 0.0144], ["N", 0.0027, 0.8354, 0.0148], ["N", 0.998, 0.3319, 0.0138], ["Ga", 0.1677, 0.6675, 0.0556], ["Ga", 0.3331, 1.0, 0.056], ["Ga", 0.1671, 0.1672, 0.0566], ["Ga", 0.3336, 0.4999, 0.0562], ["Ga", 0.4991, 0.833, 0.0556], ["Ga", 0.5003, 0.3329, 0.0561], ["Ga", 0.6668, 0.6665, 0.0564], ["Ga", 0.8329, 1.0, 0.0565], ["Ga", 0.6657, 0.1664, 0.0565], ["Ga", 0.8332, 0.4998, 0.0566], ["Ga", 0.001, 0.8337, 0.0567], ["Ga", 0.9997, 0.333, 0.0564], ["N", 0.0, 0.5, 0.0702], ["N", 0.1667, 0.8333, 0.0702], ["N", 0.0, 0.0, 0.0702], ["N", 0.1667, 0.3333, 0.0702], ["N", 0.3333, 0.6667, 0.0702], ["N", 0.3333, 0.1667, 0.0702], ["N", 0.5, 0.5, 0.0702], ["N", 0.6667, 0.8333, 0.0702], ["N", 0.5, 0.0, 0.0702], ["N", 0.6667, 0.3333, 0.0702], ["N", 0.8333, 0.6667, 0.0702], ["N", 0.8333, 0.1667, 0.0702], ["Ga", 0.0, 0.5, 0.1127], ["Ga", 0.1667, 0.8333, 0.1127], ["Ga", 0.0, 0.0, 0.1127], ["Ga", 0.1667, 0.3333, 0.1127], ["Ga", 0.3333, 0.6667, 0.1127], ["Ga", 0.3333, 0.1667, 0.1127], ["Ga", 0.5, 0.5, 0.1127], ["Ga", 0.6667, 0.8333, 0.1127], ["Ga", 0.5, 0.0, 0.1127], ["Ga", 0.6667, 0.3333, 0.1127], ["Ga", 0.8333, 0.6667, 0.1127], ["Ga", 0.8333, 0.1667, 0.1127], ["N", 0.1667, 0.6667, 0.1265], ["N", 0.3333, 1.0, 0.1265], ["N", 0.1667, 0.1667, 0.1265], ["N", 0.3333, 0.5, 0.1265], ["N", 0.5, 0.8333, 0.1265], ["N", 0.5, 0.3333, 0.1265], ["N", 0.6667, 0.6667, 0.1265], ["N", 0.8333, 1.0, 0.1265], ["N", 0.6667, 0.1667, 0.1265], ["N", 0.8333, 0.5, 0.1265], ["N", 0.0, 0.8333, 0.1265], ["N", 1.0, 0.3333, 0.1265], ["Ga", 0.1667, 0.6667, 0.169], ["Ga", 0.3333, 1.0, 0.169], ["Ga", 0.1667, 0.1667, 0.169], ["Ga", 0.3333, 0.5, 0.169], ["Ga", 0.5, 0.8333, 0.169], ["Ga", 0.5, 0.3333, 0.169], ["Ga", 0.6667, 0.6667, 0.169], ["Ga", 0.8333, 1.0, 0.169], ["Ga", 0.6667, 0.1667, 0.169], ["Ga", 0.8333, 0.5, 0.169], ["Ga", 0.0, 0.8333, 0.169], ["Ga", 1.0, 0.3333, 0.169], ["N", 0.0, 0.5, 0.1829], ["N", 0.1667, 0.8333, 0.1829], ["N", 0.0, 0.0, 0.1829], ["N", 0.1667, 0.3333, 0.1829], ["N", 0.3333, 0.6667, 0.1829], ["N", 0.3333, 0.1667, 0.1829], ["N", 0.5, 0.5, 0.1829], ["N", 0.6667, 0.8333, 0.1829], ["N", 0.5, 0.0, 0.1829], ["N", 0.6667, 0.3333, 0.1829], ["N", 0.8333, 0.6667, 0.1829], ["N", 0.8333, 0.1667, 0.1829], ["Ga", 0.0, 0.5, 0.2253], ["Ga", 0.1667, 0.8333, 0.2253], ["Ga", 0.0, 0.0, 0.2253], ["Ga", 0.1667, 0.3333, 0.2253], ["Ga", 0.3333, 0.6667, 0.2253], ["Ga", 0.3333, 0.1667, 0.2253], ["Ga", 0.5, 0.5, 0.2253], ["Ga", 0.6667, 0.8333, 0.2253], ["Ga", 0.5, 0.0, 0.2253], ["Ga", 0.6667, 0.3333, 0.2253], ["Ga", 0.8333, 0.6667, 0.2253], ["Ga", 0.8333, 0.1667, 0.2253], ["N", 0.1667, 0.6667, 0.2392], ["N", 0.3333, 1.0, 0.2392], ["N", 0.1667, 0.1667, 0.2392], ["N", 0.3333, 0.5, 0.2392], ["N", 0.5, 0.8333, 0.2392], ["N", 0.5, 0.3333, 0.2392], ["N", 0.6667, 0.6667, 0.2392], ["N", 0.8333, 1.0, 0.2392], ["N", 0.6667, 0.1667, 0.2392], ["N", 0.8333, 0.5, 0.2392], ["N", 0.0, 0.8333, 0.2392], ["N", 1.0, 0.3333, 0.2392], ["H", 0.3333, 1.0, 0.2613], ["H", 0.1667, 0.1667, 0.2613], ["H", 0.3333, 0.5, 0.2613], ["H", 0.5, 0.8333, 0.2613], ["H", 0.6667, 0.6667, 0.2613], ["H", 0.6667, 0.1667, 0.2613], ["H", 0.8333, 0.5, 0.2613], ["H", 0.0, 0.8333, 0.2613], ["H", 1.0, 0.3333, 0.2613], ["Ti", 0.4392, 0.5621, 0.9308], ["Nd", 0.3002, 0.1076, 0.8043], ["O", 0.424, 0.6248, 0.6985], ["O", 0.8933, 0.5004, 0.7362], ["O", 0.8264, 0.9196, 0.7803], ["O", 0.795, 0.2943, 0.7836], ["O", 0.6996, 0.0109, 0.9129], ["O", 0.2121, 0.9848, 0.7585], ["O", 0.3144, 0.1721, 0.9596], ["O", 0.5537, 0.2006, 0.8151], ["Ti", 0.0912, 0.0395, 0.8808], ["Ti", 0.6616, 0.1316, 0.9352], ["O", 0.4936, 0.1158, 0.6934], ["O", 0.6862, 0.3469, 0.9597], ["O", 0.8213, 0.6868, 0.7549], ["O", 0.3187, 0.4502, 0.7565], ["O", 0.7618, 0.2797, 0.9105], ["O", 0.1747, 0.8573, 0.9585], ["O", 0.7091, 0.8415, 0.6471], ["Ti", 0.1872, 0.1623, 0.6686], ["O", 0.8006, 0.1227, 0.6492], ["Nd", 0.7242, 0.6282, 0.8702], ["O", 0.5761, 0.3933, 0.8593], ["O", 0.0926, 0.1836, 0.9061], ["O", 0.0691, 0.5525, 0.7833], ["O", 0.322, 0.1527, 0.6478], ["Ti", 0.0689, 0.5524, 0.74], ["O", 0.3408, 0.8308, 0.6889], ["O", 0.8621, 0.8379, 0.9154], ["Ti", 0.6225, 0.2611, 0.8524], ["Ti", 0.0478, 0.7988, 0.8378], ["O", 0.7338, 0.077, 0.7515], ["O", 0.6818, 0.3049, 0.6492], ["O", 0.3119, 0.3247, 0.8096], ["O", 0.512, 0.4892, 0.9601], ["O", 0.8641, 0.6634, 0.8288], ["Nd", 0.9007, 0.2195, 0.8751], ["O", 0.2664, 0.9403, 0.8437], ["O", 0.2896, 0.615, 0.6485], ["O", 0.0109, 0.425, 0.9109], ["Ti", 0.1435, 0.4672, 0.9382], ["O", 0.5052, 0.5794, 0.8344], ["O", 0.2602, 0.3106, 0.6977], ["O", 0.5508, 0.0749, 0.8662], ["O", 0.0135, 0.0212, 0.649], ["Ti", 0.8092, 0.97, 0.6726], ["O", 0.6552, 0.8151, 0.9608], ["O", 0.0967, 0.3475, 0.8486], ["Ti", 0.3874, 0.9164, 0.8651], ["O", 0.4633, 0.8529, 0.7428], ["O", 0.5994, 0.9494, 0.7997], ["O", 0.2881, 0.553, 0.808], ["Ti", 0.3449, 0.9923, 0.6737], ["O", 0.2767, 0.5083, 0.9094], ["O", 0.1606, 0.0012, 0.9181], ["O", 0.6521, 0.9691, 0.6908], ["O", 0.148, 0.3184, 0.9588], ["Ti", 0.2179, 0.6698, 0.8102], ["Ti", 0.651, 0.1453, 0.6699], ["Nd", 0.9905, 0.926, 0.7429], ["O", 0.335, 0.8958, 0.9046], ["O", 0.0444, 0.9456, 0.8148], ["Nd", 0.7974, 0.4923, 0.6875], ["O", 0.9429, 0.1203, 0.7067], ["O", 0.1877, 0.3183, 0.6478], ["O", 0.4822, 0.0889, 0.7647], ["Ti", 0.3388, 0.4926, 0.6699], ["O", 0.1756, 0.8414, 0.6476], ["O", 0.1371, 0.5377, 0.7012], ["Ti", 0.8606, 0.2003, 0.7255], ["O", 0.3207, 0.6099, 0.9585], ["O", 0.6489, 0.7873, 0.7313], ["O", 0.5462, 0.7047, 0.7845], ["O", 0.635, 0.519, 0.7128], ["O", 0.0244, 0.7074, 0.6921], ["O", 0.1223, 0.1729, 0.7589], ["Ti", 0.1562, 0.6536, 0.6726], ["Ti", 0.7136, 0.8583, 0.9248], ["O", 0.1794, 0.0077, 0.6903], ["Ti", 0.1455, 0.1469, 0.9416], ["Nd", 0.8075, 0.5054, 0.7882], ["Ti", 0.6581, 0.8885, 0.7661], ["O", 0.0102, 0.5315, 0.6494], ["O", 0.865, 0.6905, 0.648], ["Ti", 0.3333, 0.001, 0.9338], ["O", 0.1039, 0.6621, 0.8379], ["O", 0.4889, 0.1763, 0.9204], ["Ti", 0.6441, 0.6157, 0.7433], ["O", 0.9379, 0.0241, 0.8626], ["O", 0.4848, 0.0112, 0.959], ["Ti", 0.0037, 0.8314, 0.6702], ["O", 0.2944, 0.841, 0.7929], ["O", 0.8022, 0.3371, 0.8479], ["O", 0.7118, 0.831, 0.8397], ["O", 0.4037, 0.7786, 0.8439], ["Ti", 0.3188, 0.9009, 0.7559], ["O", 0.0036, 0.4947, 0.9606], ["O", 0.7877, 0.1574, 0.9619], ["O", 0.4757, 0.5037, 0.6488], ["Ti", 0.6307, 0.1288, 0.7868], ["Ti", 0.9934, 0.7929, 0.9345], ["Ti", 0.8682, 0.4593, 0.9288], ["Ti", 0.5392, 0.7562, 0.8237], ["Ti", 0.4215, 0.4914, 0.7925], ["O", 0.4335, 0.4081, 0.911], ["Ti", 0.8814, 0.9662, 0.8224], ["O", 0.0042, 0.0141, 0.9617], ["O", 0.5736, 0.696, 0.9068], ["O", 0.4895, 0.0161, 0.6457], ["Ti", 0.1856, 0.3144, 0.735], ["O", 0.2344, 0.1519, 0.8592], ["O", 0.9716, 0.644, 0.9145], ["Nd", 0.3117, 0.3921, 0.8631], ["O", 0.5714, 0.4817, 0.7755], ["O", 0.014, 0.8363, 0.8725], ["O", 0.7804, 0.2626, 0.6994], ["O", 0.8788, 0.6913, 0.9627], ["Nd", 0.0513, 0.3277, 0.7996], ["O", 0.1757, 0.7404, 0.7401], ["O", 0.8812, 0.1237, 0.819], ["O", 0.8854, 0.8658, 0.693], ["Ti", 0.5499, 0.3609, 0.9325], ["O", 0.7074, 0.482, 0.9138], ["O", 0.0316, 0.3473, 0.7426], ["Ti", 0.4957, 0.8091, 0.7077]]}, "structure_after_r2scan": {"lattice_angstrom": [[9.567, 5.524, 0.0], [-9.567, 5.524, 0.0], [0.0, 0.0, 46.104]], "sites_fractional": [["Ga", 0.0005, 0.5027, 0.6106], ["Ga", 0.1674, 0.8341, 0.6077], ["Ga", 0.0021, 0.0029, 0.6078], ["Ga", 0.1676, 0.3318, 0.6083], ["Ga", 0.3283, 0.6599, 0.6092], ["Ga", 0.3348, 0.1658, 0.6073], ["Ga", 0.4983, 0.4993, 0.6091], ["Ga", 0.6697, 0.8318, 0.6085], ["Ga", 0.4987, 0.9985, 0.6067], ["Ga", 0.6687, 0.3292, 0.6099], ["Ga", 0.8352, 0.6682, 0.6093], ["Ga", 0.8315, 0.1621, 0.6101], ["N", 0.1666, 0.6666, 0.5946], ["N", 0.3332, 0.9997, 0.5935], ["N", 0.1686, 0.1667, 0.5938], ["N", 0.3327, 0.4983, 0.594], ["N", 0.4987, 0.8285, 0.5961], ["N", 0.5035, 0.3339, 0.5959], ["N", 0.6666, 0.6639, 0.5952], ["N", 0.8349, 0.0001, 0.5943], ["N", 0.6682, 0.1647, 0.5944], ["N", 0.8327, 0.4991, 0.5958], ["N", 0.0006, 0.8351, 0.5946], ["N", 0.9985, 0.3327, 0.5968], ["Ga", 0.1665, 0.6663, 0.5525], ["Ga", 0.333, 0.9999, 0.5517], ["Ga", 0.1668, 0.1667, 0.5519], ["Ga", 0.3333, 0.4998, 0.5522], ["Ga", 0.4996, 0.832, 0.5528], ["Ga", 0.5011, 0.3339, 0.5528], ["Ga", 0.6669, 0.6661, 0.5527], ["Ga", 0.8337, 0.0006, 0.5523], ["Ga", 0.6676, 0.1671, 0.5523], ["Ga", 0.8334, 0.4999, 0.5531], ["Ga", 0.9999, 0.8336, 0.5523], ["Ga", 0.9995, 0.3334, 0.5533], ["N", 0.0, 0.5, 0.5384], ["N", 0.1667, 0.8333, 0.5384], ["N", 0.0, 0.0, 0.5384], ["N", 0.1667, 0.3333, 0.5384], ["N", 0.3333, 0.6667, 0.5384], ["N", 0.3333, 0.1667, 0.5384], ["N", 0.5, 0.5, 0.5384], ["N", 0.6667, 0.8333, 0.5384], ["N", 0.5, 0.0, 0.5384], ["N", 0.6667, 0.3333, 0.5384], ["N", 0.8333, 0.6667, 0.5384], ["N", 0.8333, 0.1667, 0.5384], ["Ga", 0.0, 0.5, 0.4959], ["Ga", 0.1667, 0.8333, 0.4959], ["Ga", 0.0, 0.0, 0.4959], ["Ga", 0.1667, 0.3333, 0.4959], ["Ga", 0.3333, 0.6667, 0.4959], ["Ga", 0.3333, 0.1667, 0.4959], ["Ga", 0.5, 0.5, 0.4959], ["Ga", 0.6667, 0.8333, 0.4959], ["Ga", 0.5, 0.0, 0.4959], ["Ga", 0.6667, 0.3333, 0.4959], ["Ga", 0.8333, 0.6667, 0.4959], ["Ga", 0.8333, 0.1667, 0.4959], ["N", 0.1667, 0.6667, 0.482], ["N", 0.3333, 1.0, 0.482], ["N", 0.1667, 0.1667, 0.482], ["N", 0.3333, 0.5, 0.482], ["N", 0.5, 0.8333, 0.482], ["N", 0.5, 0.3333, 0.482], ["N", 0.6667, 0.6667, 0.482], ["N", 0.8333, 1.0, 0.482], ["N", 0.6667, 0.1667, 0.482], ["N", 0.8333, 0.5, 0.482], ["N", 0.0, 0.8333, 0.482], ["N", 1.0, 0.3333, 0.482], ["Ga", 0.1667, 0.6667, 0.4396], ["Ga", 0.3333, 1.0, 0.4396], ["Ga", 0.1667, 0.1667, 0.4396], ["Ga", 0.3333, 0.5, 0.4396], ["Ga", 0.5, 0.8333, 0.4396], ["Ga", 0.5, 0.3333, 0.4396], ["Ga", 0.6667, 0.6667, 0.4396], ["Ga", 0.8333, 1.0, 0.4396], ["Ga", 0.6667, 0.1667, 0.4396], ["Ga", 0.8333, 0.5, 0.4396], ["Ga", 0.0, 0.8333, 0.4396], ["Ga", 1.0, 0.3333, 0.4396], ["N", 0.0, 0.5, 0.4257], ["N", 0.1667, 0.8333, 0.4257], ["N", 0.0, 0.0, 0.4257], ["N", 0.1667, 0.3333, 0.4257], ["N", 0.3333, 0.6667, 0.4257], ["N", 0.3333, 0.1667, 0.4257], ["N", 0.5, 0.5, 0.4257], ["N", 0.6667, 0.8333, 0.4257], ["N", 0.5, 0.0, 0.4257], ["N", 0.6667, 0.3333, 0.4257], ["N", 0.8333, 0.6667, 0.4257], ["N", 0.8333, 0.1667, 0.4257], ["Ga", 0.0, 0.5, 0.3832], ["Ga", 0.1667, 0.8333, 0.3832], ["Ga", 0.0, 0.0, 0.3832], ["Ga", 0.1667, 0.3333, 0.3832], ["Ga", 0.3333, 0.6667, 0.3832], ["Ga", 0.3333, 0.1667, 0.3832], ["Ga", 0.5, 0.5, 0.3832], ["Ga", 0.6667, 0.8333, 0.3832], ["Ga", 0.5, 0.0, 0.3832], ["Ga", 0.6667, 0.3333, 0.3832], ["Ga", 0.8333, 0.6667, 0.3832], ["Ga", 0.8333, 0.1667, 0.3832], ["N", 0.1667, 0.6667, 0.3694], ["N", 0.3333, 1.0, 0.3694], ["N", 0.1667, 0.1667, 0.3694], ["N", 0.3333, 0.5, 0.3694], ["N", 0.5, 0.8333, 0.3694], ["N", 0.5, 0.3333, 0.3694], ["N", 0.6667, 0.6667, 0.3694], ["N", 0.8333, 1.0, 0.3694], ["N", 0.6667, 0.1667, 0.3694], ["N", 0.8333, 0.5, 0.3694], ["N", 0.0, 0.8333, 0.3694], ["N", 1.0, 0.3333, 0.3694], ["H", 0.3333, 1.0, 0.3472], ["H", 0.1667, 0.1667, 0.3472], ["H", 0.3333, 0.5, 0.3472], ["H", 0.5, 0.8333, 0.3472], ["H", 0.6667, 0.6667, 0.3472], ["H", 0.6667, 0.1667, 0.3472], ["H", 0.8333, 0.5, 0.3472], ["H", 0.0, 0.8333, 0.3472], ["H", 1.0, 0.3333, 0.3472], ["Ga", 0.9992, 0.5017, 0.0003], ["Ga", 0.1671, 0.837, 0.9986], ["Ga", 0.9987, 0.001, 0.0016], ["Ga", 0.165, 0.3333, 0.0003], ["Ga", 0.3331, 0.6624, 0.9977], ["Ga", 0.3317, 0.1681, 0.0], ["Ga", 0.5029, 0.4996, 0.0], ["Ga", 0.6657, 0.8327, 0.0], ["Ga", 0.498, 0.0017, 0.9989], ["Ga", 0.6703, 0.3358, 0.9996], ["Ga", 0.8371, 0.6705, 0.0009], ["Ga", 0.8288, 0.1666, 1.0], ["N", 0.1693, 0.6693, 0.0123], ["N", 0.3327, 0.0019, 0.0136], ["N", 0.1663, 0.169, 0.0144], ["N", 0.3344, 0.4983, 0.0136], ["N", 0.4967, 0.8324, 0.0124], ["N", 0.5013, 0.3326, 0.0134], ["N", 0.6681, 0.6674, 0.0139], ["N", 0.8308, 0.0006, 0.0138], ["N", 0.6632, 0.1669, 0.0142], ["N", 0.8346, 0.5021, 0.0143], ["N", 0.0033, 0.8373, 0.0147], ["N", 0.9983, 0.3332, 0.0136], ["Ga", 0.1676, 0.6677, 0.0554], ["Ga", 0.3333, 0.0002, 0.0558], ["Ga", 0.167, 0.1673, 0.0565], ["Ga", 0.3336, 0.5, 0.056], ["Ga", 0.499, 0.8332, 0.0554], ["Ga", 0.5003, 0.333, 0.0559], ["Ga", 0.667, 0.6667, 0.0562], ["Ga", 0.8328, 0.0002, 0.0562], ["Ga", 0.6657, 0.1666, 0.0562], ["Ga", 0.8333, 0.5, 0.0564], ["Ga", 0.001, 0.8339, 0.0565], ["Ga", 0.9996, 0.3331, 0.0561], ["N", 0.0, 0.5, 0.0702], ["N", 0.1667, 0.8333, 0.0702], ["N", 0.0, 0.0, 0.0702], ["N", 0.1667, 0.3333, 0.0702], ["N", 0.3333, 0.6667, 0.0702], ["N", 0.3333, 0.1667, 0.0702], ["N", 0.5, 0.5, 0.0702], ["N", 0.6667, 0.8333, 0.0702], ["N", 0.5, 0.0, 0.0702], ["N", 0.6667, 0.3333, 0.0702], ["N", 0.8333, 0.6667, 0.0702], ["N", 0.8333, 0.1667, 0.0702], ["Ga", 0.0, 0.5, 0.1127], ["Ga", 0.1667, 0.8333, 0.1127], ["Ga", 0.0, 0.0, 0.1127], ["Ga", 0.1667, 0.3333, 0.1127], ["Ga", 0.3333, 0.6667, 0.1127], ["Ga", 0.3333, 0.1667, 0.1127], ["Ga", 0.5, 0.5, 0.1127], ["Ga", 0.6667, 0.8333, 0.1127], ["Ga", 0.5, 0.0, 0.1127], ["Ga", 0.6667, 0.3333, 0.1127], ["Ga", 0.8333, 0.6667, 0.1127], ["Ga", 0.8333, 0.1667, 0.1127], ["N", 0.1667, 0.6667, 0.1265], ["N", 0.3333, 1.0, 0.1265], ["N", 0.1667, 0.1667, 0.1265], ["N", 0.3333, 0.5, 0.1265], ["N", 0.5, 0.8333, 0.1265], ["N", 0.5, 0.3333, 0.1265], ["N", 0.6667, 0.6667, 0.1265], ["N", 0.8333, 1.0, 0.1265], ["N", 0.6667, 0.1667, 0.1265], ["N", 0.8333, 0.5, 0.1265], ["N", 0.0, 0.8333, 0.1265], ["N", 1.0, 0.3333, 0.1265], ["Ga", 0.1667, 0.6667, 0.169], ["Ga", 0.3333, 1.0, 0.169], ["Ga", 0.1667, 0.1667, 0.169], ["Ga", 0.3333, 0.5, 0.169], ["Ga", 0.5, 0.8333, 0.169], ["Ga", 0.5, 0.3333, 0.169], ["Ga", 0.6667, 0.6667, 0.169], ["Ga", 0.8333, 1.0, 0.169], ["Ga", 0.6667, 0.1667, 0.169], ["Ga", 0.8333, 0.5, 0.169], ["Ga", 0.0, 0.8333, 0.169], ["Ga", 1.0, 0.3333, 0.169], ["N", 0.0, 0.5, 0.1829], ["N", 0.1667, 0.8333, 0.1829], ["N", 0.0, 0.0, 0.1829], ["N", 0.1667, 0.3333, 0.1829], ["N", 0.3333, 0.6667, 0.1829], ["N", 0.3333, 0.1667, 0.1829], ["N", 0.5, 0.5, 0.1829], ["N", 0.6667, 0.8333, 0.1829], ["N", 0.5, 0.0, 0.1829], ["N", 0.6667, 0.3333, 0.1829], ["N", 0.8333, 0.6667, 0.1829], ["N", 0.8333, 0.1667, 0.1829], ["Ga", 0.0, 0.5, 0.2253], ["Ga", 0.1667, 0.8333, 0.2253], ["Ga", 0.0, 0.0, 0.2253], ["Ga", 0.1667, 0.3333, 0.2253], ["Ga", 0.3333, 0.6667, 0.2253], ["Ga", 0.3333, 0.1667, 0.2253], ["Ga", 0.5, 0.5, 0.2253], ["Ga", 0.6667, 0.8333, 0.2253], ["Ga", 0.5, 0.0, 0.2253], ["Ga", 0.6667, 0.3333, 0.2253], ["Ga", 0.8333, 0.6667, 0.2253], ["Ga", 0.8333, 0.1667, 0.2253], ["N", 0.1667, 0.6667, 0.2392], ["N", 0.3333, 1.0, 0.2392], ["N", 0.1667, 0.1667, 0.2392], ["N", 0.3333, 0.5, 0.2392], ["N", 0.5, 0.8333, 0.2392], ["N", 0.5, 0.3333, 0.2392], ["N", 0.6667, 0.6667, 0.2392], ["N", 0.8333, 1.0, 0.2392], ["N", 0.6667, 0.1667, 0.2392], ["N", 0.8333, 0.5, 0.2392], ["N", 0.0, 0.8333, 0.2392], ["N", 1.0, 0.3333, 0.2392], ["H", 0.3333, 1.0, 0.2613], ["H", 0.1667, 0.1667, 0.2613], ["H", 0.3333, 0.5, 0.2613], ["H", 0.5, 0.8333, 0.2613], ["H", 0.6667, 0.6667, 0.2613], ["H", 0.6667, 0.1667, 0.2613], ["H", 0.8333, 0.5, 0.2613], ["H", 0.0, 0.8333, 0.2613], ["H", 1.0, 0.3333, 0.2613], ["Ti", 0.4412, 0.5647, 0.9306], ["Nd", 0.2867, 0.1077, 0.8043], ["O", 0.4188, 0.6233, 0.6989], ["O", 0.8957, 0.5037, 0.7364], ["O", 0.8203, 0.9302, 0.7802], ["O", 0.7693, 0.2964, 0.7797], ["O", 0.6971, 0.012, 0.9122], ["O", 0.187, 0.9733, 0.7595], ["O", 0.3127, 0.1723, 0.9596], ["O", 0.5343, 0.2007, 0.8151], ["Ti", 0.0844, 0.0457, 0.8803], ["Ti", 0.6643, 0.1341, 0.9343], ["O", 0.492, 0.1138, 0.6938], ["O", 0.6887, 0.3546, 0.9595], ["O", 0.8319, 0.7002, 0.7538], ["O", 0.3062, 0.4531, 0.7553], ["O", 0.7649, 0.2848, 0.9103], ["O", 0.1753, 0.8637, 0.9586], ["O", 0.7095, 0.8427, 0.6475], ["Ti", 0.1895, 0.1626, 0.6685], ["O", 0.8024, 0.1244, 0.65], ["Nd", 0.7188, 0.6336, 0.869], ["O", 0.572, 0.397, 0.8597], ["O", 0.0969, 0.1926, 0.9057], ["O", 0.0674, 0.5503, 0.7854], ["O", 0.3252, 0.1549, 0.6478], ["Ti", 0.0695, 0.5513, 0.7423], ["O", 0.3357, 0.828, 0.6888], ["O", 0.8646, 0.8455, 0.9159], ["Ti", 0.6139, 0.2627, 0.8517], ["Ti", 0.0376, 0.7998, 0.8374], ["O", 0.7133, 0.073, 0.7509], ["O", 0.6839, 0.3073, 0.6498], ["O", 0.3161, 0.337, 0.8081], ["O", 0.5154, 0.4935, 0.96], ["O", 0.8576, 0.6602, 0.8275], ["Nd", 0.9107, 0.2412, 0.8734], ["O", 0.2577, 0.9467, 0.8433], ["O", 0.2873, 0.614, 0.6488], ["O", 0.0135, 0.4312, 0.9101], ["Ti", 0.1454, 0.4691, 0.9375], ["O", 0.5075, 0.5899, 0.842], ["O", 0.2525, 0.3078, 0.698], ["O", 0.5394, 0.0793, 0.8666], ["O", 0.0171, 0.023, 0.6489], ["Ti", 0.8034, 0.9716, 0.6731], ["O", 0.6535, 0.8175, 0.9605], ["O", 0.1114, 0.3668, 0.8493], ["Ti", 0.3768, 0.9221, 0.8651], ["O", 0.4542, 0.85, 0.7441], ["O", 0.594, 0.9613, 0.8002], ["O", 0.3016, 0.568, 0.8076], ["Ti", 0.3422, 0.9897, 0.6739], ["O", 0.2788, 0.5102, 0.9089], ["O", 0.1595, 0.0059, 0.9174], ["O", 0.6468, 0.9673, 0.6909], ["O", 0.1499, 0.3207, 0.9588], ["Ti", 0.2205, 0.6785, 0.8133], ["Ti", 0.6475, 0.1457, 0.6709], ["Nd", 0.9764, 0.9397, 0.7436], ["O", 0.3306, 0.9014, 0.9046], ["O", 0.0357, 0.9505, 0.815], ["Nd", 0.8124, 0.492, 0.6866], ["O", 0.9411, 0.1292, 0.7125], ["O", 0.1879, 0.3182, 0.6478], ["O", 0.4589, 0.0878, 0.7647], ["Ti", 0.3366, 0.4922, 0.6701], ["O", 0.174, 0.8445, 0.6477], ["O", 0.1301, 0.5315, 0.7021], ["Ti", 0.8509, 0.2085, 0.7294], ["O", 0.3208, 0.6114, 0.9583], ["O", 0.6418, 0.7873, 0.7323], ["O", 0.5467, 0.7101, 0.7881], ["O", 0.6545, 0.5334, 0.7088], ["O", 0.026, 0.7093, 0.6922], ["O", 0.1265, 0.1807, 0.761], ["Ti", 0.1569, 0.653, 0.6742], ["Ti", 0.7133, 0.861, 0.9244], ["O", 0.1812, 0.0095, 0.6902], ["Ti", 0.1461, 0.1497, 0.9413], ["Nd", 0.8117, 0.5171, 0.7858], ["Ti", 0.6464, 0.8928, 0.7684], ["O", 0.0092, 0.5326, 0.65], ["O", 0.8641, 0.6913, 0.6488], ["Ti", 0.334, 0.0088, 0.9339], ["O", 0.1004, 0.6675, 0.8398], ["O", 0.4903, 0.1823, 0.9204], ["Ti", 0.658, 0.6251, 0.7396], ["O", 0.9328, 0.0396, 0.8632], ["O", 0.486, 0.0164, 0.9587], ["Ti", 0.0022, 0.8326, 0.671], ["O", 0.2754, 0.8394, 0.7937], ["O", 0.7929, 0.3315, 0.8464], ["O", 0.7125, 0.8394, 0.8396], ["O", 0.3934, 0.7844, 0.8437], ["Ti", 0.3033, 0.9019, 0.7566], ["O", 0.0056, 0.4958, 0.9603], ["O", 0.7895, 0.1601, 0.9613], ["O", 0.4738, 0.5049, 0.6488], ["Ti", 0.6125, 0.1341, 0.7863], ["Ti", 0.9955, 0.7987, 0.9344], ["Ti", 0.8722, 0.4668, 0.9283], ["Ti", 0.5315, 0.7506, 0.827], ["Ti", 0.4187, 0.499, 0.788], ["O", 0.4322, 0.4089, 0.9114], ["Ti", 0.8802, 0.9798, 0.8226], ["O", 0.005, 0.0179, 0.9616], ["O", 0.5772, 0.6973, 0.9065], ["O", 0.4902, 0.0165, 0.6461], ["Ti", 0.1695, 0.3079, 0.7345], ["O", 0.2251, 0.1552, 0.8575], ["O", 0.9797, 0.6523, 0.9146], ["Nd", 0.3184, 0.3922, 0.8646], ["O", 0.5743, 0.4958, 0.7716], ["O", 0.9988, 0.8394, 0.8714], ["O", 0.7789, 0.2641, 0.6999], ["O", 0.88, 0.6929, 0.9624], ["Nd", 0.0829, 0.3426, 0.8006], ["O", 0.1755, 0.7367, 0.7398], ["O", 0.8962, 0.1444, 0.8174], ["O", 0.8888, 0.8772, 0.6939], ["Ti", 0.5571, 0.3687, 0.932], ["O", 0.7129, 0.4908, 0.9128], ["O", 0.026, 0.3481, 0.7463], ["Ti", 0.4937, 0.8071, 0.7097]]}, "definitions": "The barrier for holes is the channel's valence edge less the insulator's, and that for electrons is the insulator's conduction edge less the channel's. By our own rule, the glass's valence edge passes over one filled level for every 20 anions, which in oxides usually puts it 0.2 to 0.7 eV under the highest, and with nitrogen can put it further. Its conduction edge passes over up to as many empty levels that are spread over fewer than ten atoms.", "run_times": ["r²SCAN and HSE06 on the channel's crystal in our DFT code (4 atoms): 11 s on 16 vCPUs (Intel Xeon).", "melt, quench and vibrations of the glass with PET-MAD, 6 runs (116 atoms): 944 to 1,471 s each on 4 vCPUs (Intel Xeon).", "r²SCAN relaxation of the glass in our DFT code, 6 runs (116 atoms): 334 to 1,720 s each on 16 vCPUs (AMD EPYC, Intel Xeon).", "levels of the glass in our DFT code, once with HSE06 and twice with dielectric-dependent PBE0, 6 runs (116 atoms): 330 to 519 s each on 16 vCPUs (AMD EPYC).", "melt and quench of the insulator on the channel with PET-MAD, 10 runs (293 atoms): 988 to 1,853 s each on 16 vCPUs (AMD EPYC, Intel Xeon).", "r²SCAN relaxation of the stack in our DFT code, 10 runs (383 atoms): 652 to 1,441 s each on 16 vCPUs (AMD EPYC, Intel Xeon)."]}